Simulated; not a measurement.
{"film": "amorphous In–Ga–Zn oxide (In:Ga:Zn = 3:2:1)", "defect": "an oxygen vacancy", "method": "Plane-wave PAW DFT in VASP 6.6.1, with the potentials In_d, Ga_d_GW, Zn, O and H, at 450 eV, in a periodic amorphous cell of about 72 metal atoms, made self-consistent at the one k-point (¼, ¼, ¼). Each run begins with a rough one in PBEsol, which in a charged cell gives a BRMIX warning, as it starts from neutral atoms. Every run is a single point at a structure that r²SCAN relaxed in our DFT code, in a cell that a learned potential had quenched. A defect's structure is a minimum from a search about one site. It needn't be the lowest there, nor its charge the stable one. The cell has one defect for about 100 O, and a uniform background cancels any charge. Its O are matched to the perfect film's by the least movement, which also names any vacant site, and a distance from the defect is from the nearest of that site and its H. r²SCAN and LAK are meta-GGAs, and HSE06 is a screened hybrid. A quadrupole coupling, as NMR sees it, is C_Q = eQV_zz/h, where V_zz is the largest principal value in size of the electric field gradient at the nucleus, with the atoms at rest and no spin. η is that tensor's asymmetry, from 0 to 1, and near 1 the sign of C_Q means little. Q is 2.85783 for ²H, −25.58 for ¹⁷O, 772 for ¹¹⁵In, 107 for ⁷¹Ga and 122 for ⁶⁷Zn, in mb (Pyykkö, Mol. Phys. 116, 1328, 2018), the last good to 8%. The cores are frozen, so their polarisation is left out. The atoms described are any H, any hydroxyl's O, the nearest metal to any H on metal and, where electrons are trapped, the nearby metal or pair of metals whose spheres gain most s electrons in r²SCAN. Beside an H, those must also match the metals that hold the electrons in our DFT code. If that leaves no O or no metal, the most changed one is added, which is that within 4 Å whose 1s level the defect moves most, up or down. In, Ga and Zn count as bonded to O within 2.65, 2.35 and 2.5 Å, and to H within 2.45, 2.2 and 2.25, and H to O within 1.3.", "film's_making": "The film is modelled by 8 cubic, periodic and stoichiometric cells of 174 atoms, with no surface and no hydrogen of their own. A learned potential cooled each from a melt, at 10 K/ps from 1,900 to 700 K, at no pressure. r²SCAN relaxed the cells to zero pressure, though a cube keeps a shear stress of about 1 GPa, and aged them: it put a vacancy (neutral, and +2) or a proton at each O, or a hydride beside each metal atom, relaxed, undid that and relaxed again, and kept any form that was over 0.04 eV lower with no O–O or metal–metal bond. A wider search can still find lower ones. A sputtered or ALD film isn't made so, and its structure may differ.", "known_errors": "Against PySCF's r²SCAN with all electrons in 11 small molecules, the gradients at In, Ga and Zn were on average 10 to 12% too small with the usual potentials, and 2 to 4% with semicore ones, which free the next s and p shells. With either they were about 4% too small at O, and 3% too large at H. In four cells of amorphous InGaZnO₄, semicore potentials raised In's by 10%, Ga's by 9% and Zn's by 4%. No value here is corrected for that. In five defects' cells with the usual potentials, a cutoff of 600 eV or four k-points moved an element's in r²SCAN by under 1% on average. No larger cell was tried, and no second code has repeated a film.", "lab_check": "Against seven measured couplings of Zn, Ga and O in crystalline oxides and hydroxides, r²SCAN's median miss was 20%, which misses our bar of 15%, LAK's 20% and HSE06's 18%. r²SCAN's were 20 to 26% too small at three Ga, 43% at the one Zn, and up to 17% too large at three O. With semicore potentials, which we tried afterwards, its median miss was 18%. We found none at In or H, or in a film.", "series": "Quadrupole couplings: oxygen vacancies in amorphous In–Ga–Zn oxide (In:Ga:Zn = 3:2:1)", "cell": {"name": "cell 1, site 157", "atoms_with_no_defect": "In36 Ga24 Zn12 O102", "side_Å": 13.07, "film's_density_g/cm³": 6.15}, "charge": "0", "metals_about_the_vacant_site_in_the_perfect_film": "In2GaZn", "atoms_within_4_Å_of_the_defect_or_described_below,_by_their_numbers_in_this_cell,_xyz_in_Å": "the vacant site: 0.00 0.00 0.00; Zn 70: 0.39 0.29 -1.61; Ga 48: -1.53 0.78 0.23; In 17: -0.11 -2.53 0.71; O 133: 2.23 1.40 -1.02; O 73: -1.99 0.70 2.08; In 7: 2.25 1.68 1.01; O 151: 1.21 1.05 2.62; O 110: 1.76 -2.07 1.47; O 85: -1.60 -0.67 -2.64; O 153: -2.01 2.37 -0.70; O 77: -2.10 -2.38 0.34; O 99: -0.58 -1.77 2.67; O 118: 1.20 -1.18 -2.80; O 137: -3.30 0.08 -0.16; O 127: -0.06 1.62 -3.04; In 19: -2.97 -1.61 -1.41; In 12: 1.30 -0.88 3.35; Zn 68: -0.75 3.10 -1.95; O 79: -0.55 -3.23 -1.90; Ga 47: -0.40 -1.99 -3.25", "nuclei": [{"nucleus": "¹⁷O of atom 153", "is": "the most changed O within 4 Å", "neighbours_(and_how_many_O_each_metal_has)": "Ga at 1.89 Å (3 O), Zn at 1.93 Å (4 O), In at 2.11 Å (5 O)", "from_the_defect_Å": 3.18, "in_the_perfect_film": "Ga at 1.85 Å (4 O), Zn at 1.95 Å (4 O), In at 2.16 Å (5 O)", "moved_from_there_Å": 0.11, "in_the_perfect_film_in_r²SCAN": {"C_Q_MHz": 5.82, "η": 0.53}, "C_Q_MHz": {"r²SCAN": 5.57, "LAK": 5.13, "HSE06": 5.82}, "η": {"r²SCAN": 0.7, "LAK": 0.73, "HSE06": 0.69}}, {"nucleus": "⁷¹Ga of atom 48", "is": "a metal with a share of the trapped electrons", "neighbours": "O at 1.89, 1.91 and 1.94 Å; nearest metal Zn at 2.70 Å", "from_the_defect_Å": 1.74, "in_the_perfect_film": "O at 1.84, 1.85, 1.88 and 1.89 Å; nearest metal Ga at 3.03 Å", "moved_from_there_Å": 0.2, "s_electrons_gained_in_r²SCAN": 0.09, "in_the_perfect_film_in_r²SCAN": {"C_Q_MHz": 19.6, "η": 0.34}, "C_Q_MHz": {"r²SCAN": 19.2, "LAK": 19.8, "HSE06": 20.0}, "η": {"r²SCAN": 0.4, "LAK": 0.46, "HSE06": 0.41}}], "other_atoms_within_4_Å": {"columns": "the atom (and its neighbours), its distance from the defect in Å, C_Q in MHz in the perfect film in r²SCAN, the same here in r²SCAN, LAK and HSE06, and η here in r²SCAN", "rows": ["Zn 70 (4 O) 1.68 19.5 -12.0 -13.1 -13.2 1.00", "In 17 (4 O, was 5 O) 2.63 -384 -382 -377 -409 0.13", "O 133 (InGa2Zn) 2.82 2.53 1.90 1.87 1.95 0.52", "O 73 (In2Ga) 2.96 5.20 4.72 4.44 4.91 0.73", "In 7 (4 O, was 5 O) 2.98 -340 -222 -221 -237 0.73", "O 151 (In3) 3.07 5.28 5.08 4.68 5.34 0.10", "O 110 (In2Ga) 3.09 5.11 5.31 5.01 5.54 0.56", "O 85 (In2GaZn, was In2Ga) 3.16 4.58 4.24 4.07 4.46 0.24", "O 77 (In3) 3.19 5.10 5.32 4.92 5.58 0.18", "O 99 (In4) 3.26 -2.10 2.29 2.15 2.36 0.79", "O 118 (Ga2Zn) 3.27 3.70 4.46 4.19 4.62 0.36", "O 137 (InGa2) 3.30 -4.00 -4.19 -4.02 -4.29 0.80", "O 127 (In2Zn2) 3.45 1.60 -1.81 -1.72 1.88 0.98", "In 19 (5 O) 3.66 176 135 135 142 0.59", "In 12 (6 O) 3.70 205 197 195 205 0.48", "Zn 68 (4 O) 3.73 33.0 35.1 35.7 35.5 0.38", "O 79 (Ga2) 3.78 4.89 5.09 4.79 5.27 0.17", "Ga 47 (4 O) 3.84 -15.9 -14.6 -14.7 -15.2 0.73"]}, "run_times": ["r²SCAN ground state, with core levels and field gradients, in VASP, 2 runs (173 to 174 atoms): 727 to 734 s each on 16 vCPUs (AMD EPYC, Intel Xeon).", "LAK ground state, with core levels and field gradients, in VASP (173 atoms): 578 s on 16 vCPUs (Intel Xeon).", "HSE06 ground state, with core levels and field gradients, in VASP (173 atoms): 3,073 s on 16 vCPUs (Intel Xeon)."]}